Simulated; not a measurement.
{"material": "amorphous Si₀.₆Al₀.₄O₁.₁N₀.₄₇ on GaN", "family": "amorphous insulators on GaN and silicon carbide", "design": {"channel": "GaN", "host": "Si", "guest": "Al", "share": 0.4, "nitrogen": 0.3}, "what": "one periodic stack of amorphous Si₀.₆Al₀.₄O₁.₁N₀.₄₇ and GaN(0001), with two interfaces", "formula": "Al20Ga120H18N146O60Si30", "method": "Quenched from the melt with the learned potential PET-MAD, and partly relaxed in r²SCAN with the channel's inner planes held. The barriers use this stack's line-up, HSE06 edges for the channel, and dielectric-dependent PBE0 edges for the vibrating glass. The channel is two mirrored halves, whose backs are capped with hydrogen and face each other across a gap.", "check_against_measurements": {"summary": "Barriers for holes were compared with 18 photoemission values from three groups, mostly of simple oxides on GaN. A change of insulator within one group's values was 0.63 eV off, against 1.03 eV for predicting no change, but among the metal oxides alone it was hardly better than predicting no change. Barriers for electrons failed the same check (1.6 eV off, no better than no change), and oxynitrides, the interface's own dipole and the other properties are unchecked.", "properties": {"barrier for holes": {"bar": "missed, with an error in a change of 0.63 eV, where 0.5 was allowed and predicting no change gives 1.03", "least_change_taken_as_resolved": "0.65 eV"}}, "failed": {"barrier for electrons": "an error in a change of 1.63 eV, against a bar of 0.50 and 1.60 for predicting no change"}}, "known_limit": "Against 12 measured cases on GaN and SiC, ten of this method's conduction edges were within about 0.8 eV, as often high as low. MgO's was about 3 eV too low, and that of an oxide of Al and Ti 1.5 eV too high. So a change in the barrier for electrons between insulators was no better than predicting none.", "caveats": ["By our own rule, a cell is partly crystallised if its cations' strongest Bragg peak is over half a perfect crystal's. Glassy ones have 0.15 to 0.4 of it, and some lie between.", "The hybrid's gaps of these glasses can miss those of real films by about 2 eV either way. Silica's is 9.9 eV against a measured 8.9 (Afanas'ev and Stesmans, 2000), and MgO's barriers on GaN are 2.3 eV for holes and 0.1 for electrons, against a measured 1.2 and 2.8 (Supardan and colleagues, 2019)."], "against_photoemission": "This very pair wasn't compared. In the check's SiO₂ on GaN, the barrier for holes is within 0.1 eV of the median of 2 series of measurements (whose values span 1.2 eV). Nitrogen moves the valence edge, and this design may miss by another amount.", "quench_ps": 13.8, "partly_crystallised": false, "strongest_bragg_peak_of_the_cations": 0.231, "barriers_ev": {"electrons": 2.576, "holes": 0.552}, "r2scan_gap_at_one_k_point_ev": 0.714, "largest_force_left_ev_angstrom": 0.109, "structure_from_learned_potential": {"lattice_angstrom": [[9.567, 5.524, 0.0], [-9.567, 5.524, 0.0], [0.0, 0.0, 47.266]], "sites_fractional": [["Ga", 0.0087, 0.5018, 0.5958], ["Ga", 0.1653, 0.8274, 0.594], ["Ga", 0.0077, 0.9991, 0.5982], ["Ga", 0.1573, 0.3266, 0.5945], ["Ga", 0.3417, 0.6781, 0.5941], ["Ga", 0.3369, 0.1583, 0.5906], ["Ga", 0.498, 0.4916, 0.5939], ["Ga", 0.6627, 0.8257, 0.5944], ["Ga", 0.5011, 0.0131, 0.5957], ["Ga", 0.6625, 0.3376, 0.5857], ["Ga", 0.8279, 0.6662, 0.593], ["Ga", 0.8062, 0.1487, 0.5941], ["N", 0.1677, 0.6641, 0.5795], ["N", 0.3277, 0.986, 0.5779], ["N", 0.1679, 0.1668, 0.5815], ["N", 0.3283, 0.4976, 0.5834], ["N", 0.5054, 0.8409, 0.5797], ["N", 0.4951, 0.3315, 0.5765], ["N", 0.662, 0.6606, 0.5789], ["N", 0.8364, 0.9968, 0.5828], ["N", 0.6631, 0.1739, 0.5768], ["N", 0.8384, 0.5025, 0.5822], ["N", 0.9982, 0.831, 0.5811], ["N", 0.988, 0.3227, 0.5826], ["Ga", 0.1676, 0.6674, 0.5387], ["Ga", 0.3333, 0.9971, 0.5379], ["Ga", 0.1659, 0.1662, 0.5392], ["Ga", 0.3328, 0.5003, 0.5397], ["Ga", 0.5009, 0.8348, 0.5392], ["Ga", 0.4983, 0.3334, 0.5364], ["Ga", 0.666, 0.6664, 0.5384], ["Ga", 0.8342, 0.9989, 0.54], ["Ga", 0.6657, 0.1655, 0.5368], ["Ga", 0.8364, 0.5023, 0.5385], ["Ga", 0.0008, 0.8342, 0.5394], ["Ga", 0.9979, 0.3319, 0.5397], ["N", 0.0, 0.5, 0.5251], ["N", 0.1667, 0.8333, 0.5251], ["N", 0.0, 0.0, 0.5251], ["N", 0.1667, 0.3333, 0.5251], ["N", 0.3333, 0.6667, 0.5251], ["N", 0.3333, 0.1667, 0.5251], ["N", 0.5, 0.5, 0.5251], ["N", 0.6667, 0.8333, 0.5251], ["N", 0.5, 0.0, 0.5251], ["N", 0.6667, 0.3333, 0.5251], ["N", 0.8333, 0.6667, 0.5251], ["N", 0.8333, 0.1667, 0.5251], ["Ga", 0.0, 0.5, 0.4837], ["Ga", 0.1667, 0.8333, 0.4837], ["Ga", 0.0, 0.0, 0.4837], ["Ga", 0.1667, 0.3333, 0.4837], ["Ga", 0.3333, 0.6667, 0.4837], ["Ga", 0.3333, 0.1667, 0.4837], ["Ga", 0.5, 0.5, 0.4837], ["Ga", 0.6667, 0.8333, 0.4837], ["Ga", 0.5, 0.0, 0.4837], ["Ga", 0.6667, 0.3333, 0.4837], ["Ga", 0.8333, 0.6667, 0.4837], ["Ga", 0.8333, 0.1667, 0.4837], ["N", 0.1667, 0.6667, 0.4702], ["N", 0.3333, 1.0, 0.4702], ["N", 0.1667, 0.1667, 0.4702], ["N", 0.3333, 0.5, 0.4702], ["N", 0.5, 0.8333, 0.4702], ["N", 0.5, 0.3333, 0.4702], ["N", 0.6667, 0.6667, 0.4702], ["N", 0.8333, 1.0, 0.4702], ["N", 0.6667, 0.1667, 0.4702], ["N", 0.8333, 0.5, 0.4702], ["N", 0.0, 0.8333, 0.4702], ["N", 1.0, 0.3333, 0.4702], ["Ga", 0.1667, 0.6667, 0.4288], ["Ga", 0.3333, 1.0, 0.4288], ["Ga", 0.1667, 0.1667, 0.4288], ["Ga", 0.3333, 0.5, 0.4288], ["Ga", 0.5, 0.8333, 0.4288], ["Ga", 0.5, 0.3333, 0.4288], ["Ga", 0.6667, 0.6667, 0.4288], ["Ga", 0.8333, 1.0, 0.4288], ["Ga", 0.6667, 0.1667, 0.4288], ["Ga", 0.8333, 0.5, 0.4288], ["Ga", 0.0, 0.8333, 0.4288], ["Ga", 1.0, 0.3333, 0.4288], ["N", 0.0, 0.5, 0.4152], ["N", 0.1667, 0.8333, 0.4152], ["N", 0.0, 0.0, 0.4152], ["N", 0.1667, 0.3333, 0.4152], ["N", 0.3333, 0.6667, 0.4152], ["N", 0.3333, 0.1667, 0.4152], ["N", 0.5, 0.5, 0.4152], ["N", 0.6667, 0.8333, 0.4152], ["N", 0.5, 0.0, 0.4152], ["N", 0.6667, 0.3333, 0.4152], ["N", 0.8333, 0.6667, 0.4152], ["N", 0.8333, 0.1667, 0.4152], ["Ga", 0.0, 0.5, 0.3738], ["Ga", 0.1667, 0.8333, 0.3738], ["Ga", 0.0, 0.0, 0.3738], ["Ga", 0.1667, 0.3333, 0.3738], ["Ga", 0.3333, 0.6667, 0.3738], ["Ga", 0.3333, 0.1667, 0.3738], ["Ga", 0.5, 0.5, 0.3738], ["Ga", 0.6667, 0.8333, 0.3738], ["Ga", 0.5, 0.0, 0.3738], ["Ga", 0.6667, 0.3333, 0.3738], ["Ga", 0.8333, 0.6667, 0.3738], ["Ga", 0.8333, 0.1667, 0.3738], ["N", 0.1667, 0.6667, 0.3603], ["N", 0.3333, 1.0, 0.3603], ["N", 0.1667, 0.1667, 0.3603], ["N", 0.3333, 0.5, 0.3603], ["N", 0.5, 0.8333, 0.3603], ["N", 0.5, 0.3333, 0.3603], ["N", 0.6667, 0.6667, 0.3603], ["N", 0.8333, 1.0, 0.3603], ["N", 0.6667, 0.1667, 0.3603], ["N", 0.8333, 0.5, 0.3603], ["N", 0.0, 0.8333, 0.3603], ["N", 1.0, 0.3333, 0.3603], ["H", 0.3333, 1.0, 0.3387], ["H", 0.1667, 0.1667, 0.3387], ["H", 0.3333, 0.5, 0.3387], ["H", 0.5, 0.8333, 0.3387], ["H", 0.6667, 0.6667, 0.3387], ["H", 0.6667, 0.1667, 0.3387], ["H", 0.8333, 0.5, 0.3387], ["H", 0.0, 0.8333, 0.3387], ["H", 1.0, 0.3333, 0.3387], ["Ga", 0.9967, 0.5025, 0.0017], ["Ga", 0.162, 0.838, 0.0014], ["Ga", 0.009, 0.0125, 0.0003], ["Ga", 0.1701, 0.3377, 0.0006], ["Ga", 0.3302, 0.6712, 0.0012], ["Ga", 0.3363, 0.1752, 0.9993], ["Ga", 0.507, 0.5085, 0.9984], ["Ga", 0.6627, 0.8331, 0.9976], ["Ga", 0.5013, 0.0037, 0.0071], ["Ga", 0.6642, 0.3405, 0.0003], ["Ga", 0.8358, 0.6841, 0.001], ["Ga", 0.8368, 0.1687, 0.9981], ["N", 0.1642, 0.6707, 0.0139], ["N", 0.3334, 0.0042, 0.0127], ["N", 0.1739, 0.1762, 0.0157], ["N", 0.3382, 0.5083, 0.0124], ["N", 0.4977, 0.836, 0.0147], ["N", 0.5018, 0.3405, 0.014], ["N", 0.6658, 0.6742, 0.0143], ["N", 0.8315, 0.0007, 0.0118], ["N", 0.6696, 0.173, 0.0125], ["N", 0.8308, 0.5079, 0.0128], ["N", 0.005, 0.8437, 0.0161], ["N", 0.9995, 0.3361, 0.0131], ["Ga", 0.1665, 0.6673, 0.0553], ["Ga", 0.3314, 0.0008, 0.0555], ["Ga", 0.1673, 0.1673, 0.0556], ["Ga", 0.3346, 0.5004, 0.0544], ["Ga", 0.5004, 0.832, 0.0559], ["Ga", 0.4998, 0.3347, 0.0549], ["Ga", 0.6663, 0.6676, 0.0549], ["Ga", 0.833, 0.9991, 0.0538], ["Ga", 0.6695, 0.1694, 0.0554], ["Ga", 0.8328, 0.5017, 0.0548], ["Ga", 0.0003, 0.8348, 0.056], ["Ga", 0.0003, 0.333, 0.0548], ["N", 0.0, 0.5, 0.0685], ["N", 0.1667, 0.8333, 0.0685], ["N", 0.0, 0.0, 0.0685], ["N", 0.1667, 0.3333, 0.0685], ["N", 0.3333, 0.6667, 0.0685], ["N", 0.3333, 0.1667, 0.0685], ["N", 0.5, 0.5, 0.0685], ["N", 0.6667, 0.8333, 0.0685], ["N", 0.5, 0.0, 0.0685], ["N", 0.6667, 0.3333, 0.0685], ["N", 0.8333, 0.6667, 0.0685], ["N", 0.8333, 0.1667, 0.0685], ["Ga", 0.0, 0.5, 0.1099], ["Ga", 0.1667, 0.8333, 0.1099], ["Ga", 0.0, 0.0, 0.1099], ["Ga", 0.1667, 0.3333, 0.1099], ["Ga", 0.3333, 0.6667, 0.1099], ["Ga", 0.3333, 0.1667, 0.1099], ["Ga", 0.5, 0.5, 0.1099], ["Ga", 0.6667, 0.8333, 0.1099], ["Ga", 0.5, 0.0, 0.1099], ["Ga", 0.6667, 0.3333, 0.1099], ["Ga", 0.8333, 0.6667, 0.1099], ["Ga", 0.8333, 0.1667, 0.1099], ["N", 0.1667, 0.6667, 0.1234], ["N", 0.3333, 1.0, 0.1234], ["N", 0.1667, 0.1667, 0.1234], ["N", 0.3333, 0.5, 0.1234], ["N", 0.5, 0.8333, 0.1234], ["N", 0.5, 0.3333, 0.1234], ["N", 0.6667, 0.6667, 0.1234], ["N", 0.8333, 1.0, 0.1234], ["N", 0.6667, 0.1667, 0.1234], ["N", 0.8333, 0.5, 0.1234], ["N", 0.0, 0.8333, 0.1234], ["N", 1.0, 0.3333, 0.1234], ["Ga", 0.1667, 0.6667, 0.1648], ["Ga", 0.3333, 1.0, 0.1648], ["Ga", 0.1667, 0.1667, 0.1648], ["Ga", 0.3333, 0.5, 0.1648], ["Ga", 0.5, 0.8333, 0.1648], ["Ga", 0.5, 0.3333, 0.1648], ["Ga", 0.6667, 0.6667, 0.1648], ["Ga", 0.8333, 1.0, 0.1648], ["Ga", 0.6667, 0.1667, 0.1648], ["Ga", 0.8333, 0.5, 0.1648], ["Ga", 0.0, 0.8333, 0.1648], ["Ga", 1.0, 0.3333, 0.1648], ["N", 0.0, 0.5, 0.1784], ["N", 0.1667, 0.8333, 0.1784], ["N", 0.0, 0.0, 0.1784], ["N", 0.1667, 0.3333, 0.1784], ["N", 0.3333, 0.6667, 0.1784], ["N", 0.3333, 0.1667, 0.1784], ["N", 0.5, 0.5, 0.1784], ["N", 0.6667, 0.8333, 0.1784], ["N", 0.5, 0.0, 0.1784], ["N", 0.6667, 0.3333, 0.1784], ["N", 0.8333, 0.6667, 0.1784], ["N", 0.8333, 0.1667, 0.1784], ["Ga", 0.0, 0.5, 0.2198], ["Ga", 0.1667, 0.8333, 0.2198], ["Ga", 0.0, 0.0, 0.2198], ["Ga", 0.1667, 0.3333, 0.2198], ["Ga", 0.3333, 0.6667, 0.2198], ["Ga", 0.3333, 0.1667, 0.2198], ["Ga", 0.5, 0.5, 0.2198], ["Ga", 0.6667, 0.8333, 0.2198], ["Ga", 0.5, 0.0, 0.2198], ["Ga", 0.6667, 0.3333, 0.2198], ["Ga", 0.8333, 0.6667, 0.2198], ["Ga", 0.8333, 0.1667, 0.2198], ["N", 0.1667, 0.6667, 0.2333], ["N", 0.3333, 1.0, 0.2333], ["N", 0.1667, 0.1667, 0.2333], ["N", 0.3333, 0.5, 0.2333], ["N", 0.5, 0.8333, 0.2333], ["N", 0.5, 0.3333, 0.2333], ["N", 0.6667, 0.6667, 0.2333], ["N", 0.8333, 1.0, 0.2333], ["N", 0.6667, 0.1667, 0.2333], ["N", 0.8333, 0.5, 0.2333], ["N", 0.0, 0.8333, 0.2333], ["N", 1.0, 0.3333, 0.2333], ["H", 0.3333, 1.0, 0.2549], ["H", 0.1667, 0.1667, 0.2549], ["H", 0.3333, 0.5, 0.2549], ["H", 0.5, 0.8333, 0.2549], ["H", 0.6667, 0.6667, 0.2549], ["H", 0.6667, 0.1667, 0.2549], ["H", 0.8333, 0.5, 0.2549], ["H", 0.0, 0.8333, 0.2549], ["H", 1.0, 0.3333, 0.2549], ["N", 0.2321, 0.6774, 0.6833], ["N", 0.5194, 0.8986, 0.8211], ["Si", 0.7974, 0.6075, 0.894], ["Si", 0.2067, 0.9052, 0.7946], ["O", 0.8557, 0.5881, 0.924], ["O", 0.9661, 0.7568, 0.6839], ["Si", 0.9044, 0.9927, 0.7153], ["N", 0.641, 0.78, 0.6334], ["Si", 0.121, 0.4533, 0.8406], ["O", 0.2327, 0.7667, 0.7895], ["O", 0.7717, 0.2883, 0.8351], ["Si", 0.5847, 0.0012, 0.849], ["O", 0.9836, 0.8765, 0.9183], ["O", 0.9823, 0.5567, 0.711], ["N", 0.7187, 0.0643, 0.6751], ["N", 0.2919, 0.0439, 0.7736], ["O", 0.6031, 0.4292, 0.7647], ["N", 0.3005, 0.1943, 0.671], ["O", 0.1646, 0.1596, 0.8097], ["Si", 0.3646, 0.8245, 0.6984], ["Al", 0.8169, 0.4625, 0.8419], ["O", 0.5131, 0.133, 0.9248], ["Al", 0.1126, 0.1476, 0.6614], ["O", 0.5136, 0.3846, 0.9191], ["Al", 0.8334, 0.0407, 0.8846], ["O", 0.3202, 0.8358, 0.732], ["O", 0.8305, 0.1609, 0.9598], ["Si", 0.9251, 0.6652, 0.7119], ["O", 0.8308, 0.3249, 0.9189], ["O", 0.5061, 0.3756, 0.7115], ["O", 0.9907, 0.5184, 0.9626], ["O", 0.5822, 0.8151, 0.9624], ["Si", 0.7, 0.1731, 0.6528], ["Si", 0.8237, 0.182, 0.9265], ["O", 0.2113, 0.2342, 0.9153], ["O", 0.8621, 0.7711, 0.9668], ["O", 0.7575, 0.0697, 0.8513], ["O", 0.3823, 0.9574, 0.6788], ["N", 0.2733, 0.57, 0.8231], ["O", 0.6774, 0.8871, 0.7717], ["O", 0.9491, 0.976, 0.7495], ["O", 0.7632, 0.5663, 0.7193], ["N", 0.1578, 0.4494, 0.8754], ["N", 0.5297, 0.8377, 0.7011], ["Si", 0.0079, 0.8725, 0.9509], ["Al", 0.8534, 0.0639, 0.7652], ["N", 0.406, 0.1379, 0.625], ["O", 0.3012, 0.6843, 0.9612], ["Al", 0.4651, 0.2935, 0.6473], ["O", 0.5677, 0.619, 0.7365], ["O", 0.5709, 0.5443, 0.962], ["Al", 0.2779, 0.6979, 0.7577], ["O", 0.0032, 0.7744, 0.738], ["Si", 0.1197, 0.2637, 0.7973], ["Si", 0.6575, 0.0158, 0.7076], ["Si", 0.2898, 0.9371, 0.8604], ["O", 0.1819, 0.3201, 0.9629], ["Al", 0.3242, 0.7559, 0.8221], ["Si", 0.4504, 0.7431, 0.9415], ["O", 0.3635, 0.1139, 0.7203], ["Si", 0.1144, 0.5381, 0.7044], ["O", 0.0387, 0.8474, 0.7913], ["Al", 0.138, 0.6119, 0.878], ["O", 0.0283, 0.2303, 0.7657], ["O", 0.1215, 0.8131, 0.961], ["O", 0.7414, 0.5042, 0.8142], ["N", 0.5435, 0.4703, 0.6314], ["Al", 0.1305, 0.3117, 0.8988], ["Si", 0.204, 0.1963, 0.9488], ["Si", 0.0183, 0.8966, 0.8846], ["Si", 0.6461, 0.6359, 0.6451], ["N", 0.1559, 0.8145, 0.6368], ["O", 0.0557, 0.3958, 0.6852], ["Al", 0.256, 0.0168, 0.6465], ["N", 0.6975, 0.0415, 0.908], ["O", 0.472, 0.306, 0.8122], ["Si", 0.6107, 0.9702, 0.7898], ["Al", 0.1367, 0.6695, 0.9465], ["N", 0.5356, 0.5753, 0.8008], ["Al", 0.6185, 0.7042, 0.7721], ["O", 0.0891, 0.2771, 0.6402], ["O", 0.5794, 0.0975, 0.7193], ["O", 0.6599, 0.3414, 0.9597], ["N", 0.075, 0.0379, 0.9627], ["N", 0.1794, 0.5261, 0.7371], ["Si", 0.0225, 0.3763, 0.6514], ["Al", 0.8326, 0.445, 0.9414], ["Si", 0.2061, 0.6918, 0.6468], ["O", 0.6004, 0.2379, 0.666], ["Si", 0.5054, 0.2633, 0.9401], ["O", 0.7869, 0.8455, 0.7053], ["N", 0.0617, 0.9947, 0.6379], ["Al", 0.6095, 0.7224, 0.7048], ["N", 0.6389, 0.0538, 0.6253], ["N", 0.189, 0.964, 0.8809], ["N", 0.2555, 0.4017, 0.7808], ["O", 0.4127, 0.6842, 0.7751], ["O", 0.2566, 0.7676, 0.8564], ["O", 0.436, 0.8577, 0.9221], ["Si", 0.3727, 0.5496, 0.7977], ["Al", 0.404, 0.0289, 0.7482], ["Si", 0.5921, 0.454, 0.7997], ["O", 0.8173, 0.6811, 0.634], ["O", 0.3586, 0.7445, 0.6319], ["O", 0.8539, 0.3016, 0.6437], ["O", 0.751, 0.4743, 0.874], ["N", 0.3592, 0.2052, 0.96], ["O", 0.4436, 0.6106, 0.9247], ["Al", 0.3223, 0.1512, 0.8063], ["O", 0.9386, 0.9795, 0.8733], ["Al", 0.4813, 0.131, 0.6935], ["O", 0.608, 0.6188, 0.678], ["Si", 0.6107, 0.4903, 0.7335], ["Si", 0.1802, 0.3781, 0.7483], ["Al", 0.6141, 0.909, 0.6504], ["Si", 0.8436, 0.2061, 0.8235], ["Si", 0.9442, 0.8253, 0.7637], ["O", 0.5143, 0.9967, 0.7694], ["O", 0.1378, 0.6597, 0.9113], ["O", 0.2269, 0.3077, 0.7248], ["N", 0.0231, 0.2969, 0.8223], ["Si", 0.5315, 0.0133, 0.9081], ["O", 0.0206, 0.0908, 0.6939], ["N", 0.4768, 0.0067, 0.8727], ["O", 0.7869, 0.7282, 0.7713], ["Si", 0.5517, 0.5459, 0.9281], ["N", 0.7769, 0.1105, 0.7946], ["O", 0.8033, 0.0628, 0.7279], ["O", 0.6723, 0.6385, 0.9048], ["Al", 0.9848, 0.8057, 0.6491], ["O", 0.954, 0.1883, 0.9065], ["O", 0.0177, 0.5282, 0.8462], ["N", 0.2854, 0.981, 0.8261], ["N", 0.0848, 0.5293, 0.634], ["Al", 0.3289, 0.2481, 0.7095], ["O", 0.9171, 0.7331, 0.8744]]}, "structure_after_r2scan": {"lattice_angstrom": [[9.567, 5.524, 0.0], [-9.567, 5.524, 0.0], [0.0, 0.0, 47.266]], "sites_fractional": [["Ga", 0.0095, 0.4983, 0.5955], ["Ga", 0.1663, 0.8239, 0.594], ["Ga", 0.0091, 0.9958, 0.5981], ["Ga", 0.158, 0.323, 0.5947], ["Ga", 0.3428, 0.6756, 0.5938], ["Ga", 0.3387, 0.1557, 0.5907], ["Ga", 0.4992, 0.4882, 0.5938], ["Ga", 0.6626, 0.8226, 0.5947], ["Ga", 0.5012, 0.0123, 0.5968], ["Ga", 0.6623, 0.3369, 0.5873], ["Ga", 0.8296, 0.6643, 0.5926], ["Ga", 0.807, 0.1456, 0.5944], ["N", 0.1686, 0.6613, 0.5794], ["N", 0.3277, 0.9828, 0.5778], ["N", 0.1693, 0.1639, 0.5815], ["N", 0.3296, 0.4952, 0.5834], ["N", 0.5061, 0.8385, 0.5797], ["N", 0.495, 0.3282, 0.5763], ["N", 0.6631, 0.6579, 0.5788], ["N", 0.8375, 0.9941, 0.5828], ["N", 0.6638, 0.173, 0.5776], ["N", 0.8394, 0.5003, 0.5819], ["N", 0.9998, 0.8287, 0.5809], ["N", 0.9894, 0.3203, 0.5823], ["Ga", 0.1677, 0.6672, 0.5388], ["Ga", 0.3334, 0.9966, 0.538], ["Ga", 0.1663, 0.166, 0.5394], ["Ga", 0.3328, 0.4999, 0.5399], ["Ga", 0.501, 0.8348, 0.5394], ["Ga", 0.4987, 0.3332, 0.5365], ["Ga", 0.666, 0.6662, 0.5384], ["Ga", 0.8343, 0.9985, 0.5402], ["Ga", 0.6656, 0.1657, 0.5374], ["Ga", 0.8359, 0.5015, 0.5387], ["Ga", 0.001, 0.8339, 0.5394], ["Ga", 0.9981, 0.3314, 0.5399], ["N", 0.0, 0.5, 0.5251], ["N", 0.1667, 0.8333, 0.5251], ["N", 0.0, 0.0, 0.5251], ["N", 0.1667, 0.3333, 0.5251], ["N", 0.3333, 0.6667, 0.5251], ["N", 0.3333, 0.1667, 0.5251], ["N", 0.5, 0.5, 0.5251], ["N", 0.6667, 0.8333, 0.5251], ["N", 0.5, 0.0, 0.5251], ["N", 0.6667, 0.3333, 0.5251], ["N", 0.8333, 0.6667, 0.5251], ["N", 0.8333, 0.1667, 0.5251], ["Ga", 0.0, 0.5, 0.4837], ["Ga", 0.1667, 0.8333, 0.4837], ["Ga", 0.0, 0.0, 0.4837], ["Ga", 0.1667, 0.3333, 0.4837], ["Ga", 0.3333, 0.6667, 0.4837], ["Ga", 0.3333, 0.1667, 0.4837], ["Ga", 0.5, 0.5, 0.4837], ["Ga", 0.6667, 0.8333, 0.4837], ["Ga", 0.5, 0.0, 0.4837], ["Ga", 0.6667, 0.3333, 0.4837], ["Ga", 0.8333, 0.6667, 0.4837], ["Ga", 0.8333, 0.1667, 0.4837], ["N", 0.1667, 0.6667, 0.4702], ["N", 0.3333, 1.0, 0.4702], ["N", 0.1667, 0.1667, 0.4702], ["N", 0.3333, 0.5, 0.4702], ["N", 0.5, 0.8333, 0.4702], ["N", 0.5, 0.3333, 0.4702], ["N", 0.6667, 0.6667, 0.4702], ["N", 0.8333, 1.0, 0.4702], ["N", 0.6667, 0.1667, 0.4702], ["N", 0.8333, 0.5, 0.4702], ["N", 0.0, 0.8333, 0.4702], ["N", 1.0, 0.3333, 0.4702], ["Ga", 0.1667, 0.6667, 0.4288], ["Ga", 0.3333, 1.0, 0.4288], ["Ga", 0.1667, 0.1667, 0.4288], ["Ga", 0.3333, 0.5, 0.4288], ["Ga", 0.5, 0.8333, 0.4288], ["Ga", 0.5, 0.3333, 0.4288], ["Ga", 0.6667, 0.6667, 0.4288], ["Ga", 0.8333, 1.0, 0.4288], ["Ga", 0.6667, 0.1667, 0.4288], ["Ga", 0.8333, 0.5, 0.4288], ["Ga", 0.0, 0.8333, 0.4288], ["Ga", 1.0, 0.3333, 0.4288], ["N", 0.0, 0.5, 0.4152], ["N", 0.1667, 0.8333, 0.4152], ["N", 0.0, 0.0, 0.4152], ["N", 0.1667, 0.3333, 0.4152], ["N", 0.3333, 0.6667, 0.4152], ["N", 0.3333, 0.1667, 0.4152], ["N", 0.5, 0.5, 0.4152], ["N", 0.6667, 0.8333, 0.4152], ["N", 0.5, 0.0, 0.4152], ["N", 0.6667, 0.3333, 0.4152], ["N", 0.8333, 0.6667, 0.4152], ["N", 0.8333, 0.1667, 0.4152], ["Ga", 0.0, 0.5, 0.3738], ["Ga", 0.1667, 0.8333, 0.3738], ["Ga", 0.0, 0.0, 0.3738], ["Ga", 0.1667, 0.3333, 0.3738], ["Ga", 0.3333, 0.6667, 0.3738], ["Ga", 0.3333, 0.1667, 0.3738], ["Ga", 0.5, 0.5, 0.3738], ["Ga", 0.6667, 0.8333, 0.3738], ["Ga", 0.5, 0.0, 0.3738], ["Ga", 0.6667, 0.3333, 0.3738], ["Ga", 0.8333, 0.6667, 0.3738], ["Ga", 0.8333, 0.1667, 0.3738], ["N", 0.1667, 0.6667, 0.3603], ["N", 0.3333, 1.0, 0.3603], ["N", 0.1667, 0.1667, 0.3603], ["N", 0.3333, 0.5, 0.3603], ["N", 0.5, 0.8333, 0.3603], ["N", 0.5, 0.3333, 0.3603], ["N", 0.6667, 0.6667, 0.3603], ["N", 0.8333, 1.0, 0.3603], ["N", 0.6667, 0.1667, 0.3603], ["N", 0.8333, 0.5, 0.3603], ["N", 0.0, 0.8333, 0.3603], ["N", 1.0, 0.3333, 0.3603], ["H", 0.3333, 1.0, 0.3387], ["H", 0.1667, 0.1667, 0.3387], ["H", 0.3333, 0.5, 0.3387], ["H", 0.5, 0.8333, 0.3387], ["H", 0.6667, 0.6667, 0.3387], ["H", 0.6667, 0.1667, 0.3387], ["H", 0.8333, 0.5, 0.3387], ["H", 0.0, 0.8333, 0.3387], ["H", 1.0, 0.3333, 0.3387], ["Ga", 0.9962, 0.5008, 0.0013], ["Ga", 0.1614, 0.8359, 0.0008], ["Ga", 0.0094, 0.0106, 0.9999], ["Ga", 0.1703, 0.3356, 0.9999], ["Ga", 0.3303, 0.6698, 0.0007], ["Ga", 0.3368, 0.1741, 0.999], ["Ga", 0.5073, 0.5074, 0.9979], ["Ga", 0.6621, 0.8319, 0.9973], ["Ga", 0.5013, 0.0024, 0.0065], ["Ga", 0.6641, 0.3391, 0.9997], ["Ga", 0.835, 0.6819, 0.0006], ["Ga", 0.8365, 0.167, 0.9976], ["N", 0.1641, 0.6692, 0.0137], ["N", 0.333, 0.0023, 0.0127], ["N", 0.1741, 0.1747, 0.0155], ["N", 0.338, 0.5067, 0.0122], ["N", 0.4974, 0.8348, 0.0146], ["N", 0.5023, 0.3397, 0.0138], ["N", 0.6658, 0.6732, 0.0141], ["N", 0.8317, 0.9994, 0.0116], ["N", 0.6698, 0.172, 0.0124], ["N", 0.8306, 0.5064, 0.0127], ["N", 0.0048, 0.842, 0.0158], ["N", 0.0, 0.3348, 0.0128], ["Ga", 0.1664, 0.6672, 0.0551], ["Ga", 0.3313, 0.0005, 0.0552], ["Ga", 0.1673, 0.1673, 0.0553], ["Ga", 0.3346, 0.5002, 0.0541], ["Ga", 0.5003, 0.8319, 0.0557], ["Ga", 0.4999, 0.3347, 0.0546], ["Ga", 0.6662, 0.6675, 0.0546], ["Ga", 0.833, 0.999, 0.0536], ["Ga", 0.6694, 0.1693, 0.055], ["Ga", 0.8326, 0.5016, 0.0545], ["Ga", 0.0003, 0.8347, 0.0557], ["Ga", 0.0004, 0.3329, 0.0544], ["N", 0.0, 0.5, 0.0685], ["N", 0.1667, 0.8333, 0.0685], ["N", 0.0, 0.0, 0.0685], ["N", 0.1667, 0.3333, 0.0685], ["N", 0.3333, 0.6667, 0.0685], ["N", 0.3333, 0.1667, 0.0685], ["N", 0.5, 0.5, 0.0685], ["N", 0.6667, 0.8333, 0.0685], ["N", 0.5, 0.0, 0.0685], ["N", 0.6667, 0.3333, 0.0685], ["N", 0.8333, 0.6667, 0.0685], ["N", 0.8333, 0.1667, 0.0685], ["Ga", 0.0, 0.5, 0.1099], ["Ga", 0.1667, 0.8333, 0.1099], ["Ga", 0.0, 0.0, 0.1099], ["Ga", 0.1667, 0.3333, 0.1099], ["Ga", 0.3333, 0.6667, 0.1099], ["Ga", 0.3333, 0.1667, 0.1099], ["Ga", 0.5, 0.5, 0.1099], ["Ga", 0.6667, 0.8333, 0.1099], ["Ga", 0.5, 0.0, 0.1099], ["Ga", 0.6667, 0.3333, 0.1099], ["Ga", 0.8333, 0.6667, 0.1099], ["Ga", 0.8333, 0.1667, 0.1099], ["N", 0.1667, 0.6667, 0.1234], ["N", 0.3333, 1.0, 0.1234], ["N", 0.1667, 0.1667, 0.1234], ["N", 0.3333, 0.5, 0.1234], ["N", 0.5, 0.8333, 0.1234], ["N", 0.5, 0.3333, 0.1234], ["N", 0.6667, 0.6667, 0.1234], ["N", 0.8333, 1.0, 0.1234], ["N", 0.6667, 0.1667, 0.1234], ["N", 0.8333, 0.5, 0.1234], ["N", 0.0, 0.8333, 0.1234], ["N", 1.0, 0.3333, 0.1234], ["Ga", 0.1667, 0.6667, 0.1648], ["Ga", 0.3333, 1.0, 0.1648], ["Ga", 0.1667, 0.1667, 0.1648], ["Ga", 0.3333, 0.5, 0.1648], ["Ga", 0.5, 0.8333, 0.1648], ["Ga", 0.5, 0.3333, 0.1648], ["Ga", 0.6667, 0.6667, 0.1648], ["Ga", 0.8333, 1.0, 0.1648], ["Ga", 0.6667, 0.1667, 0.1648], ["Ga", 0.8333, 0.5, 0.1648], ["Ga", 0.0, 0.8333, 0.1648], ["Ga", 1.0, 0.3333, 0.1648], ["N", 0.0, 0.5, 0.1784], ["N", 0.1667, 0.8333, 0.1784], ["N", 0.0, 0.0, 0.1784], ["N", 0.1667, 0.3333, 0.1784], ["N", 0.3333, 0.6667, 0.1784], ["N", 0.3333, 0.1667, 0.1784], ["N", 0.5, 0.5, 0.1784], ["N", 0.6667, 0.8333, 0.1784], ["N", 0.5, 0.0, 0.1784], ["N", 0.6667, 0.3333, 0.1784], ["N", 0.8333, 0.6667, 0.1784], ["N", 0.8333, 0.1667, 0.1784], ["Ga", 0.0, 0.5, 0.2198], ["Ga", 0.1667, 0.8333, 0.2198], ["Ga", 0.0, 0.0, 0.2198], ["Ga", 0.1667, 0.3333, 0.2198], ["Ga", 0.3333, 0.6667, 0.2198], ["Ga", 0.3333, 0.1667, 0.2198], ["Ga", 0.5, 0.5, 0.2198], ["Ga", 0.6667, 0.8333, 0.2198], ["Ga", 0.5, 0.0, 0.2198], ["Ga", 0.6667, 0.3333, 0.2198], ["Ga", 0.8333, 0.6667, 0.2198], ["Ga", 0.8333, 0.1667, 0.2198], ["N", 0.1667, 0.6667, 0.2333], ["N", 0.3333, 1.0, 0.2333], ["N", 0.1667, 0.1667, 0.2333], ["N", 0.3333, 0.5, 0.2333], ["N", 0.5, 0.8333, 0.2333], ["N", 0.5, 0.3333, 0.2333], ["N", 0.6667, 0.6667, 0.2333], ["N", 0.8333, 1.0, 0.2333], ["N", 0.6667, 0.1667, 0.2333], ["N", 0.8333, 0.5, 0.2333], ["N", 0.0, 0.8333, 0.2333], ["N", 1.0, 0.3333, 0.2333], ["H", 0.3333, 1.0, 0.2549], ["H", 0.1667, 0.1667, 0.2549], ["H", 0.3333, 0.5, 0.2549], ["H", 0.5, 0.8333, 0.2549], ["H", 0.6667, 0.6667, 0.2549], ["H", 0.6667, 0.1667, 0.2549], ["H", 0.8333, 0.5, 0.2549], ["H", 0.0, 0.8333, 0.2549], ["H", 1.0, 0.3333, 0.2549], ["N", 0.2361, 0.6681, 0.683], ["N", 0.5199, 0.8843, 0.8206], ["Si", 0.7954, 0.601, 0.8926], ["Si", 0.1998, 0.8836, 0.794], ["O", 0.8515, 0.5808, 0.9229], ["O", 0.9704, 0.7468, 0.6836], ["Si", 0.9115, 0.9793, 0.7156], ["N", 0.6422, 0.771, 0.6333], ["Si", 0.1207, 0.4425, 0.8397], ["O", 0.2309, 0.7484, 0.7884], ["O", 0.7716, 0.2757, 0.8343], ["Si", 0.5833, 0.9895, 0.8483], ["O", 0.9798, 0.8706, 0.9179], ["O", 0.983, 0.5425, 0.7094], ["N", 0.7325, 0.0592, 0.6745], ["N", 0.2764, 0.0201, 0.7723], ["O", 0.6041, 0.4157, 0.7632], ["N", 0.3033, 0.1851, 0.6702], ["O", 0.1629, 0.144, 0.8092], ["Si", 0.3718, 0.8143, 0.6978], ["Al", 0.8161, 0.4499, 0.8408], ["O", 0.5146, 0.1289, 0.9241], ["Al", 0.116, 0.1406, 0.6613], ["O", 0.5139, 0.3802, 0.9189], ["Al", 0.8343, 0.0341, 0.8843], ["O", 0.3302, 0.8235, 0.7315], ["O", 0.8304, 0.1565, 0.9595], ["Si", 0.9273, 0.652, 0.7113], ["O", 0.8307, 0.3188, 0.9184], ["O", 0.5091, 0.3633, 0.71], ["O", 0.9887, 0.5144, 0.9623], ["O", 0.5808, 0.8129, 0.9623], ["Si", 0.7058, 0.1628, 0.6526], ["Si", 0.8229, 0.1756, 0.926], ["O", 0.2118, 0.2264, 0.9148], ["O", 0.8617, 0.7654, 0.9664], ["O", 0.757, 0.0575, 0.8509], ["O", 0.3914, 0.9489, 0.6787], ["N", 0.2728, 0.5596, 0.8222], ["O", 0.6736, 0.8746, 0.7699], ["O", 0.952, 0.9601, 0.7496], ["O", 0.7644, 0.554, 0.7179], ["N", 0.1574, 0.4387, 0.8745], ["N", 0.5392, 0.8296, 0.6982], ["Si", 0.0069, 0.8677, 0.9502], ["Al", 0.8539, 0.0482, 0.7651], ["N", 0.413, 0.1324, 0.6245], ["O", 0.3004, 0.6805, 0.9609], ["Al", 0.4733, 0.2862, 0.6479], ["O", 0.5677, 0.6054, 0.7351], ["O", 0.5711, 0.5414, 0.9616], ["Al", 0.2788, 0.6814, 0.7572], ["O", 0.0023, 0.7564, 0.7381], ["Si", 0.1194, 0.2495, 0.797], ["Si", 0.6694, 0.0076, 0.7067], ["Si", 0.2853, 0.9234, 0.8598], ["O", 0.1834, 0.3155, 0.9624], ["Al", 0.3228, 0.7466, 0.8219], ["Si", 0.4498, 0.7398, 0.9411], ["O", 0.3714, 0.1023, 0.72], ["Si", 0.1176, 0.5265, 0.7039], ["O", 0.0301, 0.8203, 0.7919], ["Al", 0.1356, 0.5989, 0.8775], ["O", 0.0286, 0.2157, 0.765], ["O", 0.1209, 0.808, 0.9605], ["O", 0.7393, 0.4876, 0.8128], ["N", 0.5536, 0.4613, 0.6305], ["Al", 0.1303, 0.3021, 0.8979], ["Si", 0.2047, 0.1909, 0.9483], ["Si", 0.0201, 0.8912, 0.8843], ["Si", 0.6517, 0.6284, 0.6445], ["N", 0.16, 0.8101, 0.6367], ["O", 0.0595, 0.3852, 0.6841], ["Al", 0.2606, 0.0128, 0.6464], ["N", 0.6976, 0.0353, 0.9075], ["O", 0.4689, 0.2861, 0.8095], ["Si", 0.6104, 0.9585, 0.7893], ["Al", 0.1355, 0.6639, 0.9458], ["N", 0.534, 0.5583, 0.7998], ["Al", 0.6131, 0.6898, 0.7712], ["O", 0.0942, 0.2719, 0.639], ["O", 0.5935, 0.088, 0.7191], ["O", 0.6598, 0.3363, 0.9593], ["N", 0.0756, 0.0331, 0.9625], ["N", 0.1812, 0.5117, 0.7362], ["Si", 0.0261, 0.3697, 0.6505], ["Al", 0.8322, 0.4399, 0.9404], ["Si", 0.2086, 0.6856, 0.6467], ["O", 0.6064, 0.2274, 0.6661], ["Si", 0.5055, 0.2578, 0.9394], ["O", 0.7928, 0.8339, 0.7049], ["N", 0.0653, 0.9893, 0.6374], ["Al", 0.616, 0.7115, 0.704], ["N", 0.6387, 0.042, 0.6256], ["N", 0.1891, 0.9523, 0.8811], ["N", 0.2541, 0.3885, 0.7805], ["O", 0.4151, 0.6693, 0.7741], ["O", 0.2547, 0.7541, 0.8565], ["O", 0.435, 0.8538, 0.9218], ["Si", 0.3725, 0.5363, 0.7975], ["Al", 0.3974, 0.0116, 0.7488], ["Si", 0.5898, 0.437, 0.7983], ["O", 0.8227, 0.6771, 0.6335], ["O", 0.3599, 0.7378, 0.6315], ["O", 0.8578, 0.2913, 0.6419], ["O", 0.7501, 0.4682, 0.8726], ["N", 0.3601, 0.2002, 0.9597], ["O", 0.444, 0.6072, 0.9245], ["Al", 0.3174, 0.1304, 0.8047], ["O", 0.943, 0.9771, 0.8729], ["Al", 0.4937, 0.1199, 0.6944], ["O", 0.6121, 0.6076, 0.6772], ["Si", 0.6121, 0.4782, 0.7323], ["Si", 0.1805, 0.3625, 0.7481], ["Al", 0.6161, 0.8982, 0.6518], ["Si", 0.8442, 0.1932, 0.8231], ["Si", 0.9413, 0.8063, 0.7638], ["O", 0.5167, 0.9943, 0.77], ["O", 0.1315, 0.6431, 0.911], ["O", 0.2313, 0.294, 0.7248], ["N", 0.0237, 0.2851, 0.8217], ["Si", 0.5315, 0.0082, 0.9071], ["O", 0.0275, 0.0771, 0.694], ["N", 0.4756, 0.9961, 0.8718], ["O", 0.7819, 0.7135, 0.7699], ["Si", 0.5518, 0.5419, 0.9275], ["N", 0.7786, 0.0943, 0.7946], ["O", 0.812, 0.0511, 0.7273], ["O", 0.67, 0.632, 0.9037], ["Al", 0.9893, 0.8005, 0.6492], ["O", 0.9538, 0.1818, 0.9064], ["O", 0.0157, 0.516, 0.8455], ["N", 0.285, 0.9604, 0.8248], ["N", 0.0859, 0.5237, 0.6337], ["Al", 0.3323, 0.2338, 0.7091], ["O", 0.9153, 0.7285, 0.8738]]}, "definitions": "The barrier for holes is the channel's valence edge less the insulator's, and that for electrons is the insulator's conduction edge less the channel's. By our own rule, the glass's valence edge passes over one filled level for every 20 anions, which in oxides usually puts it 0.2 to 0.7 eV under the highest, and with nitrogen can put it further. Its conduction edge passes over up to as many empty levels that are spread over fewer than ten atoms.", "run_times": ["r²SCAN and HSE06 on the channel's crystal (4 atoms): 11 s on 16 vCPUs (Intel Xeon).", "melt, quench and vibrations of the glass with PET-MAD, 6 runs (123 atoms): 1,863 to 3,898 s each on 4 vCPUs (AMD EPYC).", "r²SCAN relaxation of the glass in the DFT code, 6 runs (123 atoms): 107 to 436 s each on 16 vCPUs (AMD EPYC, Intel Xeon).", "levels of the glass in the DFT code, once with HSE06 and twice with dielectric-dependent PBE0, 6 runs (123 atoms): 166 to 406 s each on 16 vCPUs (AMD EPYC, Intel Xeon).", "melt and quench of the insulator on the channel with PET-MAD, 10 runs (304 atoms): 1,419 to 1,683 s each on 16 vCPUs (AMD EPYC).", "r²SCAN relaxation of the stack in the DFT code, 10 runs (394 atoms): 332 to 1,007 s each on 16 vCPUs (Intel Xeon)."]}